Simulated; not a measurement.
{"series": "On the (100) face of a rock-salt oxide, a metal atom takes 2 hfac", "what_changes": "the compound", "about": "These values are gathered from the members' own records, and the series may have further members that aren't given here. A pair of members is compared in the methods that have both. The methods disagree on it if two put it in opposite orders, each by more than any stated margin, and it's otherwise too close to tell if one is within that margin. Signs are counted likewise. A percentage is null where the mean size is within the margin. Agreement between methods doesn't show that they're right.", "quantities": [{"quantity": "the energy to take up the last ligand from its acid, in eV", "methods_and_checks": ["A model of a step in thermal atomic layer etching. Materials and reagents are varied systematically, so this pair needn't be a known or workable etch. Each value is the energy of its equation's right side less the left, so a large positive one is a very unfavourable step. What isn't in square brackets is a gas. Each gas is the one written molecule, though some would condense or form dimers, as those of Al and Ga do strongly. Plane-wave PAW DFT, with no zero-point terms. Learned potentials proposed the structures, r²SCAN+rVV10 converged them, and any other method is a single point on those. RPBE has no dispersion term, so can put a state that dispersion binds, as it does a large adsorbed molecule, far too high. This sort missed our check against whether acetylacetone etches oxide powders continuously, a little or not at all, which tests only an order. Over 9 cases, the energy of an atom's whole removal from one flat face in r²SCAN+rVV10 put 7 of 20 like pairs (35%) in the measured order, where the mark was 75% and chance gives 50%. So these energies alone don't tell which oxides an acid etches. No other acid was tested. Split afterwards, 4 of 6 pairs of one valence were right, but only 3 of the other 14. The likely reason is that these energies lack the entropy of the gas that is used up, and so favour a metal that takes more ligands. With two or more ligands on the atom, one search alone can miss a far lower form. "], "members": [{"member": "CaO", "note": "One of its states wasn't found as a sound minimum, though it may have one."}, {"member": "CoO", "note": "[Co with 1 hfac, 1 H] + Hhfac → [Co with 2 hfac, 2 H]. With 2 hfac, a form with a ligand on a neighbouring atom may lie lower. hfac is hexafluoroacetylacetonate. HSE06-D3(BJ) and rev-vdW-DF2 are less sure here. Its own record lists a doubt.", "r²SCAN+rVV10": -1.96, "HSE06-D3(BJ)": -1.39, "rev-vdW-DF2": -2.09}, {"member": "MgO", "note": "[Mg with 1 hfac, 1 H] + Hhfac → [Mg with 2 hfac, 2 H]. hfac is hexafluoroacetylacetonate. By DFT, the surface with 2 hfac on its Mg atom and 2 H on its O atoms is metastable by about 0.3 eV. Its own record lists a doubt.", "r²SCAN+rVV10": -1.35, "HSE06-D3(BJ)": -1.37, "rev-vdW-DF2": -1.17, "RPBE": -0.5, "ωB97M-V": -1.34}, {"member": "NiO", "note": "[Ni with 1 hfac, 1 H] + Hhfac → [Ni with 2 hfac, 2 H]. With 2 hfac, the Ni atom has moved 2.9 Å from its site, and is already partly removed. hfac is hexafluoroacetylacetonate. HSE06-D3(BJ) is less sure here. Its own record lists a doubt.", "r²SCAN+rVV10": -1.53, "HSE06-D3(BJ)": -1.09, "rev-vdW-DF2": -1.43, "RPBE": -0.11}]}, {"quantity": "the energy for the atom to leave with its ligands, in eV", "methods_and_checks": ["A model of a step in thermal atomic layer etching. Materials and reagents are varied systematically, so this pair needn't be a known or workable etch. Each value is the energy of its equation's right side less the left, so a large positive one is a very unfavourable step. What isn't in square brackets is a gas. Each gas is the one written molecule, though some would condense or form dimers, as those of Al and Ga do strongly. Plane-wave PAW DFT, with no zero-point terms. Learned potentials proposed the structures, r²SCAN+rVV10 converged them, and any other method is a single point on those. RPBE has no dispersion term, so can put a state that dispersion binds, as it does a large adsorbed molecule, far too high. This sort missed our check against whether acetylacetone etches oxide powders continuously, a little or not at all, which tests only an order. Over 9 cases, the energy of an atom's whole removal from one flat face in r²SCAN+rVV10 put 7 of 20 like pairs (35%) in the measured order, where the mark was 75% and chance gives 50%. So these energies alone don't tell which oxides an acid etches. No other acid was tested. Split afterwards, 4 of 6 pairs of one valence were right, but only 3 of the other 14. The likely reason is that these energies lack the entropy of the gas that is used up, and so favour a metal that takes more ligands. With two or more ligands on the atom, one search alone can miss a far lower form. "], "members": [{"member": "CaO", "note": "One of its states wasn't found as a sound minimum, though it may have one."}, {"member": "CoO", "note": "[Co with 2 hfac, 2 H] → [vacancy, 2 H] + Co(hfac)₂. With 2 hfac, a form with a ligand on a neighbouring atom may lie lower. In r²SCAN+rVV10 another spin of Co(hfac)₂ lies within 0.3 eV, which the other methods didn't calculate and may prefer. HSE06-D3(BJ) and rev-vdW-DF2 are less sure here. Its own record lists a doubt.", "r²SCAN+rVV10": 3.28, "HSE06-D3(BJ)": 2.61, "rev-vdW-DF2": 2.45, "RPBE": -0.92}, {"member": "MgO", "note": "[Mg with 2 hfac, 2 H] → [vacancy, 2 H] + Mg(hfac)₂. By DFT, the surface with 2 hfac on its Mg atom and 2 H on its O atoms is metastable by about 0.3 eV. Its own record lists a doubt.", "r²SCAN+rVV10": 3.14, "HSE06-D3(BJ)": 3.38, "rev-vdW-DF2": 2.51, "RPBE": 0.34, "ωB97M-V": 3.13}, {"member": "NiO", "note": "[Ni with 2 hfac, 2 H] → [vacancy, 2 H] + Ni(hfac)₂. With 2 hfac, the Ni atom has moved 2.9 Å from its site, and is already partly removed. In r²SCAN+rVV10 another spin of Ni(hfac)₂ lies within 0.3 eV, which the other methods didn't calculate and may prefer. The Ni ion's spin changes, on which methods differ much. HSE06-D3(BJ) is less sure here. Its own record lists a doubt.", "r²SCAN+rVV10": 3.37, "HSE06-D3(BJ)": 2.99, "rev-vdW-DF2": 1.85, "RPBE": -1.09}], "agreement": {"margin": 0.03, "all methods but RPBE": {"on_each_member's_sign": {"agree": 3, "disagree": 0}, "on_each_pair's_order": {"agree": 0, "disagree": 3}}, "all methods": {"on_each_member's_sign": {"agree": 1, "disagree": 2}, "on_each_pair's_order": {"agree": 0, "disagree": 3}}, "HSE06-D3(BJ) against r²SCAN+rVV10": {"on_each_member's_sign": {"agree": 3, "disagree": 0}, "on_each_pair's_order": {"agree": 1, "disagree": 2}, "mean_difference": -0.27, "mean_absolute_difference_as_percent_of_the_mean_size": 13.2, "mean_absolute_difference_in_changes_between_members_as_percent_of_their_mean_size": 395.7}, "rev-vdW-DF2 against r²SCAN+rVV10": {"on_each_member's_sign": {"agree": 3, "disagree": 0}, "on_each_pair's_order": {"agree": 0, "disagree": 3}, "mean_difference": -0.993, "mean_absolute_difference_as_percent_of_the_mean_size": 30.4, "mean_absolute_difference_in_changes_between_members_as_percent_of_their_mean_size": 387.0}, "RPBE against r²SCAN+rVV10": {"on_each_member's_sign": {"agree": 1, "disagree": 2}, "on_each_pair's_order": {"agree": 0, "disagree": 3}, "mean_difference": -3.82, "mean_absolute_difference_as_percent_of_the_mean_size": 117.1, "mean_absolute_difference_in_changes_between_members_as_percent_of_their_mean_size": 721.7}}}, {"quantity": "the energy of the whole removal from this site, in eV", "methods_and_checks": ["A model of a step in thermal atomic layer etching. Materials and reagents are varied systematically, so this pair needn't be a known or workable etch. Each value is the energy of its equation's right side less the left, so a large positive one is a very unfavourable step. What isn't in square brackets is a gas. Each gas is the one written molecule, though some would condense or form dimers, as those of Al and Ga do strongly. Plane-wave PAW DFT, with no zero-point terms. Learned potentials proposed the structures, r²SCAN+rVV10 converged them, and any other method is a single point on those. RPBE has no dispersion term, so can put a state that dispersion binds, as it does a large adsorbed molecule, far too high. This sort missed our check against whether acetylacetone etches oxide powders continuously, a little or not at all, which tests only an order. Over 9 cases, the energy of an atom's whole removal from one flat face in r²SCAN+rVV10 put 7 of 20 like pairs (35%) in the measured order, where the mark was 75% and chance gives 50%. So these energies alone don't tell which oxides an acid etches. No other acid was tested. Split afterwards, 4 of 6 pairs of one valence were right, but only 3 of the other 14. The likely reason is that these energies lack the entropy of the gas that is used up, and so favour a metal that takes more ligands. With two or more ligands on the atom, one search alone can miss a far lower form. "], "members": [{"member": "CaO", "note": "[surface] + 2 Hhfac → [vacancy, 2 H] + Ca(hfac)₂.", "r²SCAN+rVV10": -1.06, "HSE06-D3(BJ)": -0.82, "rev-vdW-DF2": -0.94, "RPBE": -1.29, "ωB97M-V": -1.03}, {"member": "CoO", "note": "[surface] + 2 Hhfac → [vacancy, 2 H] + Co(hfac)₂. In r²SCAN+rVV10 another spin of Co(hfac)₂ lies within 0.3 eV, which the other methods didn't calculate and may prefer. HSE06-D3(BJ) and rev-vdW-DF2 are less sure here. Its own record lists a doubt.", "r²SCAN+rVV10": -0.76, "HSE06-D3(BJ)": -0.41, "rev-vdW-DF2": -1.15, "RPBE": -0.97}, {"member": "MgO", "note": "[surface] + 2 Hhfac → [vacancy, 2 H] + Mg(hfac)₂. Its own record lists a doubt.", "r²SCAN+rVV10": -0.41, "HSE06-D3(BJ)": -0.1, "rev-vdW-DF2": -0.33, "RPBE": -0.34, "ωB97M-V": -0.38}, {"member": "NiO", "note": "[surface] + 2 Hhfac → [vacancy, 2 H] + Ni(hfac)₂. In r²SCAN+rVV10 another spin of Ni(hfac)₂ lies within 0.3 eV, which the other methods didn't calculate and may prefer. The Ni ion's spin changes, on which methods differ much. HSE06-D3(BJ) is less sure here. Its own record lists a doubt.", "r²SCAN+rVV10": -0.24, "HSE06-D3(BJ)": 0.24, "rev-vdW-DF2": -0.89, "RPBE": -0.55, "ωB97M-V": 0.21}], "agreement": {"margin": 0.03, "all methods but RPBE": {"on_each_member's_sign": {"agree": 3, "disagree": 1}, "on_each_pair's_order": {"agree": 4, "disagree": 2}}, "all methods": {"on_each_member's_sign": {"agree": 3, "disagree": 1}, "on_each_pair's_order": {"agree": 4, "disagree": 2}}, "HSE06-D3(BJ) against r²SCAN+rVV10": {"on_each_member's_sign": {"agree": 3, "disagree": 1}, "on_each_pair's_order": {"agree": 6, "disagree": 0}, "mean_difference": 0.345, "mean_absolute_difference_as_percent_of_the_mean_size": 55.9, "mean_absolute_difference_in_changes_between_members_as_percent_of_their_mean_size": 27.0}, "rev-vdW-DF2 against r²SCAN+rVV10": {"on_each_member's_sign": {"agree": 4, "disagree": 0}, "on_each_pair's_order": {"agree": 4, "disagree": 2}, "mean_difference": -0.21, "mean_absolute_difference_as_percent_of_the_mean_size": 50.2, "mean_absolute_difference_in_changes_between_members_as_percent_of_their_mean_size": 98.9}, "ωB97M-V against r²SCAN+rVV10": {"on_each_member's_sign": {"agree": 2, "disagree": 1}, "on_each_pair's_order": {"agree": 3, "disagree": 0}, "mean_difference": 0.17, "mean_absolute_difference_as_percent_of_the_mean_size": 29.8, "mean_absolute_difference_in_changes_between_members_as_percent_of_their_mean_size": 51.2}, "RPBE against r²SCAN+rVV10": {"on_each_member's_sign": {"agree": 4, "disagree": 0}, "on_each_pair's_order": {"agree": 5, "disagree": 1}, "mean_difference": -0.17, "mean_absolute_difference_as_percent_of_the_mean_size": 33.2, "mean_absolute_difference_in_changes_between_members_as_percent_of_their_mean_size": 41.3}}}, {"quantity": "the energy of the whole removal from the bulk crystal, in eV", "methods_and_checks": ["A model of a step in thermal atomic layer etching. Materials and reagents are varied systematically, so this pair needn't be a known or workable etch. Each value is the energy of its equation's right side less the left, so a large positive one is a very unfavourable step. What isn't in square brackets is a gas. Each gas is the one written molecule, though some would condense or form dimers, as those of Al and Ga do strongly. Plane-wave PAW DFT, with no zero-point terms. Learned potentials proposed the structures, r²SCAN+rVV10 converged them, and any other method is a single point on those. RPBE has no dispersion term, so can put a state that dispersion binds, as it does a large adsorbed molecule, far too high. This sort missed our check against whether acetylacetone etches oxide powders continuously, a little or not at all, which tests only an order. Over 9 cases, the energy of an atom's whole removal from one flat face in r²SCAN+rVV10 put 7 of 20 like pairs (35%) in the measured order, where the mark was 75% and chance gives 50%. So these energies alone don't tell which oxides an acid etches. No other acid was tested. Split afterwards, 4 of 6 pairs of one valence were right, but only 3 of the other 14. The likely reason is that these energies lack the entropy of the gas that is used up, and so favour a metal that takes more ligands. With two or more ligands on the atom, one search alone can miss a far lower form. "], "members": [{"member": "CaO", "note": "[Ca's share of the crystal] + 2 Hhfac → Ca(hfac)₂ + H₂O.", "r²SCAN+rVV10": -0.25, "HSE06-D3(BJ)": -0.09, "rev-vdW-DF2": -0.27, "RPBE": -0.91, "ωB97M-V": -0.31}, {"member": "CoO", "note": "[Co's share of the crystal] + 2 Hhfac → Co(hfac)₂ + H₂O. In r²SCAN+rVV10 another spin of Co(hfac)₂ lies within 0.3 eV, which the other methods didn't calculate and may prefer. Its own record lists a doubt.", "r²SCAN+rVV10": -0.1, "HSE06-D3(BJ)": -0.12, "rev-vdW-DF2": -0.16, "RPBE": -0.78}, {"member": "MgO", "note": "[Mg's share of the crystal] + 2 Hhfac → Mg(hfac)₂ + H₂O. Its own record lists a doubt.", "r²SCAN+rVV10": 0.04, "HSE06-D3(BJ)": 0.26, "rev-vdW-DF2": -0.07, "RPBE": -0.56, "ωB97M-V": 0.01}, {"member": "NiO", "note": "[Ni's share of the crystal] + 2 Hhfac → Ni(hfac)₂ + H₂O. In r²SCAN+rVV10 another spin of Ni(hfac)₂ lies within 0.3 eV, which the other methods didn't calculate and may prefer. The Ni ion's spin changes, on which methods differ much. Its own record lists a doubt.", "r²SCAN+rVV10": 0.18, "HSE06-D3(BJ)": 0.45, "rev-vdW-DF2": -0.57, "RPBE": -0.85, "ωB97M-V": 0.45}], "agreement": {"margin": 0.03, "all methods but RPBE": {"on_each_member's_sign": {"agree": 2, "disagree": 2}, "on_each_pair's_order": {"agree": 2, "disagree": 3, "too_close_to_tell": 1}}, "all methods": {"on_each_member's_sign": {"agree": 2, "disagree": 2}, "on_each_pair's_order": {"agree": 2, "disagree": 3, "too_close_to_tell": 1}}, "HSE06-D3(BJ) against r²SCAN+rVV10": {"on_each_member's_sign": {"agree": 4, "disagree": 0}, "on_each_pair's_order": {"agree": 5, "disagree": 0, "too_close_to_tell": 1}, "mean_difference": 0.158, "mean_absolute_difference_as_percent_of_the_mean_size": 117.5, "mean_absolute_difference_in_changes_between_members_as_percent_of_their_mean_size": 65.0}, "rev-vdW-DF2 against r²SCAN+rVV10": {"on_each_member's_sign": {"agree": 2, "disagree": 2}, "on_each_pair's_order": {"agree": 3, "disagree": 3}, "mean_difference": -0.235, "mean_absolute_difference_as_percent_of_the_mean_size": 164.9, "mean_absolute_difference_in_changes_between_members_as_percent_of_their_mean_size": 156.6}, "ωB97M-V against r²SCAN+rVV10": {"on_each_member's_sign": {"agree": 2, "disagree": 0, "too_close_to_tell": 1}, "on_each_pair's_order": {"agree": 3, "disagree": 0}, "mean_difference": 0.06, "mean_absolute_difference_as_percent_of_the_mean_size": 76.6, "mean_absolute_difference_in_changes_between_members_as_percent_of_their_mean_size": 76.7}, "RPBE against r²SCAN+rVV10": {"on_each_member's_sign": {"agree": 2, "disagree": 2}, "on_each_pair's_order": {"agree": 4, "disagree": 2}, "mean_difference": -0.743, "mean_absolute_difference_as_percent_of_the_mean_size": 521.1, "mean_absolute_difference_in_changes_between_members_as_percent_of_their_mean_size": 91.6}}}]}